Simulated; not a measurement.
{"formula": "Sc2Ni2Sn", "space_group": "P4/mbm", "property": "surface energy and work function", "of": {"face": "(1 1 0)", "terminations": ["half a plane of Sc, with 2 Sn at 0.81 Å beneath it as cut", "half a plane of Sc, with Ni at 0.46 Å beneath it as cut"]}, "method": {"name": "r²SCAN on a slab", "program": "dft", "known_error": "In our r²SCAN tests, work functions were 0.2 eV too low on average and up to 0.7 (37 faces of 16 crystals), and five elements' mean surface energies within 21% of measurement; compounds' are untested."}, "notes": ["The slab has no spin, so any moment that Ni would take up at the face is left out.", "The surface stress is rough: in our test on one face of a metal, it went from 0.8 to 1.9 N/m with the mesh and the thickness.", "The cut leaves half of one plane on each side, and a face that ends in a whole plane can have very different values.", "The slab's two sides differ, so its energy and stress are their means, and any pair of numbers is in the order of the terminations.", "The slab is bare and stoichiometric. A learned potential (PET-OMat) chose its cut and starting positions, from which r²SCAN relaxed it, with its middle held. A reconstruction may have been missed, and no other thickness was tried.", "The values leave out spin–orbit coupling."], "caution": "The crystal's structure or ground state is in some doubt; see the notes after the results.", "values": {"mean_surface_energy_J_per_m2": 1.6, "work_function_eV": [4.06, 3.63], "mean_tensile_surface_stress_averaged_over_directions_N_per_m": 1.2, "outer_atoms_move_out_from_slab_middle_A": [{"Sc": -0.25}, {"Sc": -0.24}]}, "structure": {"cell": {"a": 7.08, "c": 3.356}, "sites": [["Sc", "4g", 0.1693, 0.6693, 0], ["Ni", "4h", 0.3762, 0.8762, 0.5], ["Sn", "2b", 0, 0, 0.5]], "relaxed_in": "r²SCAN", "starting_structure": "a measured one from the Crystallography Open Database", "slab": {"atoms": 60, "thickness_A": 15.0, "surface_cell": {"a": 3.36, "b": 20.02, "gamma": 90.0}}}, "ground_state": {"method": "r²SCAN", "program": "dft", "energy_above_hull_meV_per_atom": 12, "magnetic_order": "none"}, "notes_on_the_results": {"notes": ["The cut breaks 17.9 Sc–Sn (3.12 Å), 14.9 Sc–Ni (2.67 to 2.69 Å), 11.9 Ni–Sn (2.80 Å) and 1.5 Sc–Sc (3.39 Å) bonds per nm², for the two new faces together.", "Another cut of this face gives 1.6 J/m², as the mean of its two sides.", "Another cut of this face gives 1.59 J/m².", "The remaining notes are on the crystal's structure and ground state.", "Learned potentials relaxed some other structures of this formula and put them higher, and DFT didn't calculate them, so one may still be lower."]}, "run_times": {"this_property": ["The learned potential PET-OMat, first guess at the structure, which DFT may not use (10 atoms): 10 s on 4 vCPUs (Intel Xeon).", "The learned potential PET-OMat, screening and relaxations of candidate slabs, 3 runs (at most 112 atoms): from 46 s (1 face) to 2.2 min (10 faces) on 16 vCPUs, summing to 4.1 min.", "r²SCAN relaxation in a fixed cell (50 atoms, 24 k-points, cell with vacuum, 6 steps): 6 s on one H100 GPU.", "r²SCAN relaxation in a fixed cell, 4 runs (cell with vacuum): from 42 s (30 atoms, 44 k-points, 4 steps) to 3.2 min (60 atoms, 22 k-points, 5 steps) on 16 vCPUs (AMD EPYC), summing to 6.2 min.", "r²SCAN single point, 3 runs: from 58 s (10 atoms, 1,360 k-points) to 4.7 min (50 atoms, 48 k-points, cell with vacuum) on 4 vCPUs (Intel Xeon 6975P-C), summing to 7.4 min.", "r²SCAN single point, 6 runs: from 27 s (10 atoms, 1,326 k-points) to 3.1 min (60 atoms, 51 k-points, cell with vacuum) on 16 vCPUs, summing to 8.3 min.", "Together these used 5.5 vCPU-hours and 6 s of an H100.", "These runs were for 5 cuts of its faces together."]}}